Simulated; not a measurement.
{"formula": "VCoP", "space_group": "Pnma", "property": "surface energy and work function", "of": {"face": "(0 0 1)", "termination": "V, with P at 0.32 Å beneath it as cut"}, "method": {"name": "r²SCAN on a slab", "program": "dft", "known_error": "In our r²SCAN tests on four faces of Fe and Ni, work functions were 0.25 to 1.0 eV too low, and Fe's mean surface energy matched measurement; other magnets' are untested."}, "notes": ["Those differ slightly, which adds to the error of any difference between the runs, and can by itself fail a check.", "The slab was started in the crystal's magnetic order, and no other was tried at the face.", "The surface stress is rough: in our test on one face of a metal, it went from 0.8 to 1.9 N/m with the mesh and the thickness.", "The moments are sizes, for each element's outermost atoms, however deep those lie. Each is within a sphere whose radius is about 0.4 of its atom's shortest bond, so a change in that bond at the face changes the value by that alone.", "The cut breaks 29.1 V–Co (2.66 to 2.68 Å), 19.4 V–P (2.53 Å), 9.7 Co–P (2.20 Å) and 9.7 V–V (3.08 Å) bonds per nm², for the two new faces together.", "The slab is bare and stoichiometric. A learned potential (PET-OMat) chose its cut and starting positions, from which r²SCAN relaxed it. A reconstruction may have been missed, and no other thickness was tried.", "The remaining notes are on the crystal's structure and ground state.", "r²SCAN can give a metal moments that are too large, or that the real one lacks, and can choose the wrong order."], "caution": "The crystal's structure or ground state is in some doubt; see the notes after the results.", "structure": {"cell": {"a": 5.818, "b": 3.544, "c": 6.622}, "sites": [["V", "4c", 0.0262, 0.25, 0.1728], ["Co", "4c", 0.1405, 0.25, 0.5619], ["P", "4c", 0.2661, 0.25, 0.8759]], "relaxed_in": "r²SCAN", "starting_structure": "a calculated one from the Materials Project", "slab": {"atoms": 24, "thickness_A": 13.2, "surface_cell": {"a": 3.54, "b": 5.82, "gamma": 90.0}}}, "values": {"surface_energy_J_per_m2": 2.59, "work_function_eV": 4.09, "tensile_surface_stress_averaged_over_directions_N_per_m": 1.5, "outer_atoms_move_out_from_slab_middle_A": {"V": -0.09}, "moment_within_spheres_of_topmost_atoms_μB": {"V": 1.88}, "their_moment_within_spheres_in_the_crystal_μB": {"V": 1.23}}, "ground_state": {"method": "r²SCAN", "program": "dft", "energy_above_hull_meV_per_atom": 0, "magnetic_order": "antiferromagnetic"}, "notes_on_the_results": {"notes": ["The remaining notes are on the crystal's structure and ground state.", "The ground state's bands, in r²SCAN, touch or overlap only slightly, and that functional can close a real gap."]}, "run_times": {"this_property": ["The learned potential PET-OMat, first guess at the structure, which DFT may not use (12 atoms): 10 s on 4 vCPUs (AMD EPYC).", "The learned potential PET-OMat, screening and relaxations of candidate slabs, 3 runs (at most 96 atoms): from 48 s (1 face) to 4.0 min (13 faces) on 16 vCPUs (AMD EPYC), summing to 5.6 min.", "r²SCAN relaxation in a fixed cell, 2 runs (spin-polarised, cell with vacuum, 5 steps): 2.1 min (24 atoms, 77 k-points) and 4.3 min (60 atoms, 24 k-points) on 16 vCPUs (AMD EPYC).", "r²SCAN single point, 6 runs (spin-polarised): from 80 s (12 atoms, 1,728 k-points) to 8.3 min (60 atoms, 54 k-points, cell with vacuum) on 16 vCPUs (AMD EPYC), summing to 18 min.", "r²SCAN relaxation in a fixed cell, with its SCF unconverged (24 atoms, 66 k-points, spin-polarised, cell with vacuum, 4 steps): 23 min on 16 vCPUs (AMD EPYC).", "r²SCAN relaxation in a fixed cell (24 atoms, 66 k-points, spin-polarised, cell with vacuum, 9 steps): 41 min on 32 vCPUs (AMD EPYC).", "Together these used 36 vCPU-hours.", "These runs were for 3 cuts of its faces together."]}}